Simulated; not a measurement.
{"formula": "LaNi6Cu6", "space_group": "Immm", "property": "orbital make-up of the electronic states", "method": {"name": "r²SCAN, with Löwdin's projections of the states", "program": "our DFT code", "known_error": "In our tests on 61 crystals, our DFT code and VASP agreed within 0.05 eV on a centre and 1 point on a share nine times in ten, but another choice of orbitals often changes a share by 10 to 60% of itself, and typically moves a centre by 0.1 eV, or by 0.3 for an early metal's d and 0.7 for a metal's p."}, "notes": ["Our DFT code projects the states on free atoms' orbitals, made orthogonal by Löwdin's method, and our own script averages over energy, so counts and shares are approximate.", "A shell's centre is the mean energy of the middle 80% of its filled states, over all its element's atoms, and its marks are the means around their 10% and 90% points. Its count includes its share of the bonds, so a formally empty shell has one too.", "Energies are from the Fermi level, and states are counted down to −12 eV, or −17 for La 5d. A shell may have gaps between its marks, so its centre is a mean and needn't be a level. Weight in a distant band can pull a mark far out, and the centre too.", "Densities of states are of both spins, and are converged to about 5%, except beside narrow peaks and in dips. Those at the Fermi level are averaged over about 0.1 eV, so beside a steep edge they take in its tail.", "The rest of the states lies in shells that aren't named, such as most elements' outer s, or in no orbital, as between the atoms. Most metals' empty p shells aren't projected on, so their neighbours' counts and shares take in part of that weight.", "The d shell of La is wide enough to take in part of the neighbours' states, so its weight in the filled states and at the Fermi level can be too high.", "The f shell of La is empty in the free atom, so its count is mixed in from other states, and its weight in the filled states and at the Fermi level depends much on the projection."], "values": {"filled_shells": {"La 5d": {"electrons_per_atom": 2.5, "centre_eV": -3.11, "lower_mark_eV": -5.5, "upper_mark_eV": -1.0}, "La 4f": {"electrons_per_atom": 0.2, "centre_eV": -2.09, "lower_mark_eV": -4.0, "upper_mark_eV": -0.6}, "Ni 3d": {"electrons_per_atom": 8.9, "centre_eV": -1.68, "lower_mark_eV": -3.6, "upper_mark_eV": -0.5}, "Cu 3d": {"electrons_per_atom": 9.7, "centre_eV": -2.99, "lower_mark_eV": -4.3, "upper_mark_eV": -1.5}}, "states_at_the_fermi_level_per_eV_per_atom": 0.58, "mean_states_per_eV_per_atom_in_ranges_from_the_fermi_level": {"−1.5 to 0 eV": 1.75, "−0.3 to 0 eV": 0.72, "0 to 0.3 eV": 0.55, "0 to 1.5 eV": 0.41}, "shares_at_the_fermi_level_percent": {"Ni 3d": 66, "Cu 3d": 9, "La 5d": 4, "La 4f": 1, "the rest": 21}, "states_at_the_fermi_level_per_eV_per_atom_of_its_element": {"La 5d": 0.28, "La 4f": 0.048, "Ni 3d": 0.82, "Cu 3d": 0.11}}, "structure": {"cell": {"a": 4.714, "b": 8.341, "c": 8.348}, "sites": [["La", "2a", 0, 0, 0], ["Ni", "4h", 0, 0.2683, 0.5], ["Ni", "8k", 0.25, 0.25, 0.25], ["Cu", "4g", 0, 0.354, 0], ["Cu", "4i", 0, 0, 0.3573], ["Cu", "4j", 0.5, 0, 0.2299]], "relaxed_in": "r²SCAN", "starting_structure": "a calculated one from the Alexandria database"}, "ground_state": {"method": "r²SCAN", "program": "our DFT code", "energy_above_hull_meV_per_atom": 48, "magnetic_order": "none"}, "notes_on_the_results": {"notes": ["Within 1.5 eV of the Fermi level the density of states, per eV and atom and averaged over about 0.1 eV, is highest (2.35) at −0.50 eV. Within 1.5 eV of the Fermi level it is lowest (0.28) at +1.25 eV."]}, "run_times": {"this_property": ["Our DFT code, r²SCAN single point with density of states (13 atoms, 9×9×9 k-mesh, 16×16×16 k-mesh for the density of states): 2.1 min on 16 vCPUs (Intel Xeon)."]}}